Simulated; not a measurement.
{"formula": "YVSe2S2", "space_group": "P-1", "property": "Bader charges", "method": {"name": "r²SCAN+rVV10, with Bader's analysis of the density", "program": "our DFT code", "known_error": "In our tests on over 100 crystals, our DFT code's and VASP's mean charges of an element differed by 0.01 e in the median, and by about 0.3 e at most, in perchlorates, where our DFT code's match a calculation with all the electrons."}, "notes": ["Sites are numbered by element in the order of the structure's list, and are given only where an element's atoms differ by 0.05 e or more.", "A Bader charge is not an oxidation state: in a salt it's usually smaller, and in an alloy it also counts how the atoms share the space.", "Our own script averages the atoms' charges, and gives any maximum of the density on a bond between two like atoms of a non-metal or metalloid to those atoms."], "caution": "The crystal's structure or ground state is in some doubt; see the notes after the results.", "structure": {"cell": {"a": 6.579, "b": 6.71, "c": 7.03, "alpha": 87.09, "beta": 90.16, "gamma": 83.24}, "sites": [["Y", "2i", 0.1976, 0.21, 0.0574], ["V", "2i", 0.2922, 0.7566, 0.8043], ["Se", "2i", 0.3952, 0.773, 0.111], ["Se", "2i", 0.4383, 0.256, 0.3887], ["S", "2i", 0.0799, 0.0216, 0.742], ["S", "2i", 0.1003, 0.5186, 0.7749]], "relaxed_in": "r²SCAN+rVV10", "starting_structure": "a calculated one from the Open Quantum Materials Database"}, "values": {"mean_charges_e": {"Y": 1.99, "V": 1.5, "Se": -0.78, "S": -0.96}, "charges_of_unlike_sites_e": {"Se1": -0.85, "Se2": -0.71}, "mean_basin_volumes_Å3": {"Y": 14.9, "V": 10.0, "Se": 34.1, "S": 30.3}}, "ground_state": {"method": "r²SCAN+rVV10", "program": "our DFT code", "energy_above_hull_meV_per_atom": 134, "magnetic_order": "none"}, "notes_on_the_results": {"notes": ["The remaining notes are on the crystal's structure and ground state.", "At its size, the gap in r²SCAN+rVV10 is typically 20 to 40% too narrow, by our tests, and can be under half the real one."]}, "run_times": {"this_property": ["Our DFT code, r²SCAN+rVV10 single point with Bader charges (12 atoms, 144 k-points): 20 s on 16 vCPUs (AMD EPYC)."]}}